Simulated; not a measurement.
{"formula": "WCoP", "space_group": "P2_1/m", "property": "electric field gradients and quadrupole couplings", "method": {"name": "r²SCAN", "program": "dft", "known_error": "In our tests on 74 crystals, 83 quadrupole couplings of various elements lay typically 10% from the measured ones, and within 25% four times in five, though small ones can be far off."}, "notes": ["The gradients are for atoms at rest. Vzz is the tensor's principal value of largest size. A coupling is the size of eQVzz/h, for the isotope's tabulated quadrupole moment Q (Stone, IAEA, INDC(NDS)-0833, 2021). A site's number counts its element's sites in the structure's order.", "Spin–orbit coupling is left out, which can move the gradients at and beside W. In our tests it moved some heavy elements' by next to nothing, and Bi's in Bi₂Se₃ by over half.", "We haven't compared a gradient at W1, W2 and W3 with measurement, so the known error doesn't cover it.", "The remaining notes are on the crystal's structure and ground state.", "r²SCAN puts the magnetic metals Cr, Fe and Co too low in energy beside many of their compounds, so one that has been made can seem unstable, most of all where that element is among its competing phases."], "caution": "Some of these results are doubtful; see the notes after them.", "values": {"sites": {"W1": {"Vzz_1e21_V_per_m2": -26.5, "asymmetry": 0.09}, "W2": {"Vzz_1e21_V_per_m2": -18.4, "asymmetry": 0.28}, "W3": {"Vzz_1e21_V_per_m2": -24.9, "asymmetry": 0.37}, "Co1": {"Vzz_1e21_V_per_m2": -2.37, "asymmetry": 0.31, "Vzz_axis": "towards a neighbouring P", "isotope": "59Co", "quadrupole_coupling_size_MHz": 24.1, "highest_NQR_line_MHz": 5.11}, "Co2": {"Vzz_1e21_V_per_m2": -1.19, "asymmetry": 0.75, "Vzz_axis": "towards a neighbouring P", "isotope": "59Co", "quadrupole_coupling_size_MHz": 12.1, "highest_NQR_line_MHz": 2.44}, "Co3": {"Vzz_1e21_V_per_m2": 2.05, "asymmetry": 0.9, "Vzz_axis": "at 86° to its shortest bond (to P)", "isotope": "59Co", "quadrupole_coupling_size_MHz": 20.8, "highest_NQR_line_MHz": 4.08}, "P1": {"Vzz_1e21_V_per_m2": 4.47, "asymmetry": 0.73}, "P2": {"Vzz_1e21_V_per_m2": 1.79, "asymmetry": 0.19}, "P3": {"Vzz_1e21_V_per_m2": -2.7, "asymmetry": 0.52}}}, "structure": {"cell": {"a": 5.792, "b": 3.759, "c": 9.912, "beta": 90.13}, "sites": [["W", "2e", 0.0324, 0.25, 0.2153], ["W", "2e", 0.5364, 0.25, 0.1158], ["W", "2e", 0.6465, 0.25, 0.4156], ["Co", "2e", 0.0164, 0.25, 0.5867], ["Co", "2e", 0.1391, 0.25, 0.9558], ["Co", "2e", 0.637, 0.25, 0.7104], ["P", "2e", 0.2412, 0.25, 0.415], ["P", "2e", 0.2712, 0.25, 0.7485], ["P", "2e", 0.7648, 0.25, 0.9183]], "relaxed_in": "r²SCAN", "starting_structure": "a calculated one from the Alexandria database"}, "ground_state": {"method": "r²SCAN", "program": "dft", "energy_above_hull_meV_per_atom": 22, "magnetic_order": "none"}, "notes_on_the_results": {"notes": ["By Löwdin's projections, Co1's d orbitals hold 8.01 electrons, and dxy + dx²−y² − (dxz + dyz)/2 − dz² is −0.04, with z along the axis of Vzz; Co2's d orbitals hold 8.02 electrons, and dxy + dx²−y² − (dxz + dyz)/2 − dz² is −0.03, with z along the axis of Vzz; Co3's d orbitals hold 8.02 electrons, and dxy + dx²−y² − (dxz + dyz)/2 − dz² is +0.04, with z along the axis of Vzz. These counts move charge from anions to cations, so they compare only between sites with like neighbours, and to about 0.03 electron. A positive imbalance makes Vzz more positive, but uneven p orbitals, which aren't counted, often outweigh it.", "At W1, W2, W3, P1, P2 and P3, a coarser mesh of k-points may change the gradient by up to a quarter, or by 0.04 × 10²¹ V/m² where it is small.", "Where the asymmetry is near 1, Vzz's sign and axis say little.", "The remaining notes are on the crystal's structure and ground state.", "Another structure of this formula, one from the Materials Project in space group Pnma, lies 14 meV per atom below the crystal."]}, "run_times": {"this_property": ["r²SCAN single point with electric field gradients, 2 runs (18 atoms): 37 s (440 k-points) and 58 s (880 k-points) on 16 vCPUs (Intel Xeon).", "r²SCAN single point (18 atoms, 440 k-points): 56 s on 16 vCPUs (Intel Xeon).", "Together these used 40 vCPU-minutes."]}}